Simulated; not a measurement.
{"formula": "Y2PdPt", "space_group": "Pmc2_1", "property": "Bader charges", "method": {"name": "r²SCAN, with Bader's analysis of the density", "program": "our DFT code", "known_error": "In our tests on over 100 crystals, our DFT code's and VASP's mean charges of an element differed by 0.01 e in the median, and by about 0.3 e at most, in perchlorates, where our DFT code's match a calculation with all the electrons."}, "notes": ["A Bader charge is not an oxidation state: in a salt it's usually smaller, and in an alloy it also counts how the atoms share the space.", "Our own script averages the atoms' charges, and gives any maximum of the density on a bond between two like atoms of a non-metal or metalloid to those atoms.", "Electrons between the atoms, as in an electride, count as an atom's unless the density has a maximum there.", "The values leave out spin–orbit coupling."], "structure": {"cell": {"a": 4.536, "b": 5.543, "c": 7.045}, "sites": [["Y", "2a", 0, 0.1041, 0], ["Y", "2b", 0.5, 0.3875, 0.3673], ["Pd", "2a", 0, 0.4067, 0.6436], ["Pt", "2b", 0.5, 0.1017, 0.7262]], "relaxed_in": "r²SCAN", "starting_structure": "a calculated one from the Open Quantum Materials Database"}, "values": {"mean_charges_e": {"Y": 1.69, "Pd": -1.49, "Pt": -1.89}, "mean_basin_volumes_Å3": {"Y": 15.7, "Pd": 27.2, "Pt": 30.0}}, "ground_state": {"method": "r²SCAN", "program": "our DFT code", "energy_above_hull_meV_per_atom": 0, "magnetic_order": "none"}, "run_times": {"this_property": ["Our DFT code, r²SCAN single point with Bader charges (8 atoms, 480 k-points): 42 s on 4 vCPUs (AMD EPYC)."]}}